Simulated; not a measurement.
{"formula": "LaPd4P2", "space_group": "P4_2/mnm", "property": "orbital make-up of the electronic states", "method": {"name": "r²SCAN, with Löwdin's projections of the states", "program": "our DFT code", "known_error": "In our tests on 61 crystals, our DFT code and VASP agreed within 0.05 eV on a centre and 1 point on a share nine times in ten, but another choice of orbitals often changes a share by 10 to 60% of itself, and typically moves a centre by 0.1 eV, or by 0.3 for an early metal's d and 0.7 for a metal's p."}, "notes": ["Our DFT code projects the states on free atoms' orbitals, made orthogonal by Löwdin's method, and our own script averages over energy, so counts and shares are approximate.", "A shell's centre is the mean energy of the middle 80% of its filled states, over all its element's atoms, and its marks are the means around their 10% and 90% points. Its count includes its share of the bonds, so a formally empty shell has one too.", "Energies are from the Fermi level, and states are counted down to −12 eV, or −17 for La 5d and P 3p. A shell may have gaps between its marks, so its centre is a mean and needn't be a level. Weight in a distant band can pull a mark far out, and the centre too.", "Densities of states are of both spins, and are converged to about 5%, except beside narrow peaks and in dips. Those at the Fermi level are averaged over about 0.1 eV, so beside a steep edge they take in its tail.", "The rest of the states lies in shells that aren't named, such as most elements' outer s, or in no orbital, as between the atoms. Most metals' empty p shells aren't projected on, so their neighbours' counts and shares take in part of that weight.", "The d shell of La is wide enough to take in part of the neighbours' states, so its weight in the filled states and at the Fermi level can be too high.", "The f shell of La is empty in the free atom, so its count is mixed in from other states, and its weight in the filled states and at the Fermi level depends much on the projection."], "caution": "The crystal's structure or ground state is in some doubt; see the notes after the results.", "values": {"filled_shells": {"La 5d": {"electrons_per_atom": 2.1, "centre_eV": -3.18, "lower_mark_eV": null, "upper_mark_eV": -0.5}, "La 4f": {"electrons_per_atom": 0.2, "centre_eV": -2.19, "lower_mark_eV": -5.8, "upper_mark_eV": -0.3}, "Pd 4d": {"electrons_per_atom": 9.2, "centre_eV": -3.33, "lower_mark_eV": -5.5, "upper_mark_eV": -1.4}, "P 3p": {"electrons_per_atom": 3.6, "centre_eV": -4.21, "lower_mark_eV": -6.3, "upper_mark_eV": -0.7}}, "states_at_the_fermi_level_per_eV_per_atom": 0.81, "mean_states_per_eV_per_atom_in_ranges_from_the_fermi_level": {"−1.5 to 0 eV": 0.59, "−0.3 to 0 eV": 0.59, "0 to 0.3 eV": 0.72, "0 to 1.5 eV": 0.36}, "shares_at_the_fermi_level_percent": {"Pd 4d": 47, "P 3p": 30, "La 5d": 13, "La 4f": 2, "the rest": 8}, "states_at_the_fermi_level_per_eV_per_atom_of_its_element": {"La 5d": 0.74, "La 4f": 0.13, "Pd 4d": 0.66, "P 3p": 0.84}}, "structure": {"cell": {"a": 7.836, "c": 3.817}, "sites": [["La", "2a", 0, 0, 0], ["Pd", "8i", 0.1622, 0.5918, 0], ["P", "4f", 0.2795, 0.2795, 0]], "relaxed_in": "r²SCAN", "starting_structure": "a calculated one from the Alexandria database"}, "ground_state": {"method": "r²SCAN", "program": "our DFT code", "energy_above_hull_meV_per_atom": 56, "magnetic_order": "none"}, "notes_on_the_results": {"notes": ["Part of La 5d lies far down, among the s bands, which pull its lower mark down to −8.9 eV, so that isn't given as a value.", "Within 1.5 eV of the Fermi level the density of states, per eV and atom and averaged over about 0.1 eV, is highest (0.82) at +0.05 eV. It stays above half of that from −0.38 to +0.42 eV. Within 1.5 eV of the Fermi level it is lowest (0.17) at +0.65 eV.", "The remaining notes are on the crystal's structure and ground state.", "The crystal lies 56 meV per atom above another structure of this formula, one built by analogy with a form of CePt₄P₂, in space group Pnma."]}, "run_times": {"this_property": ["Our DFT code, r²SCAN single point with density of states (14 atoms, 225 k-points, 1,377-point k-mesh for the density of states): 29 s on 16 vCPUs (AMD EPYC)."]}}